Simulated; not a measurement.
{"material": "Pt₂Sn₃ on ZnO(0001)", "family": "contacts to zinc oxide and gallium oxide", "design": {"semiconductor": "ZnO", "face": "(0001)", "contact": "Pt2Sn3"}, "name": "Pt₂Sn₃ on ZnO(0001)", "semiconductor": "ZnO", "semiconductor_face": "(0001)", "contact": "Pt2Sn3", "contact_structure": "relaxed from COD 1522860", "contact_space_group": "P6_3/mmc", "spin": "none, so any magnetic order is left out", "terminating_element": null, "segregated_element": null, "method": "Periodic cells of alternating semiconductor and contact, each with two interfaces and its own orientation of the contact, which takes the strain. The learned potential PET-MAD chose each cell's endings and arrangement. Our DFT code then relaxed all but the semiconductor's middle in r²SCAN (PAW, 480 eV). A barrier joins r²SCAN's Fermi level to the bulk's HSE06 band edges through the electrostatic potential in that middle, with spin–orbit coupling in the valence edge. It is the named face's, and the interface energy is the mean of that face's and the opposite one's. The interface energy is against the bulk semiconductor and the strained contact, whose strain energy is the learned potential's, at the chemical potentials given, which are in the middle of any range that is left free, and against the pure element for any added atoms. That with no reservoir has each cell at the potentials that favour it least, of those that the two crystals allow. A relaxation has settled once its forces are under 0.12 eV/Å and the next step promises under 0.03 eV, or once they are under 0.35 eV/Å and two steps have gained under 0.03 eV.", "check_against_measurements": {"summary": "This method failed its comparison with measurements on such contacts. Against published electron barriers of 28 contacts on ZnO and β-Ga₂O₃, it was 0.57 eV off (root mean square), and 0.28 eV too low on average. The difference between two contacts was 0.75 eV off, which is worse than the 0.25 eV of predicting none, as it makes barriers vary with the metal far more than measured ones do. Compounds and interface energies are unchecked. That comparison came before the search was made to favour stoichiometric faces, and a rerun of most of its cases was still worse than predicting none. The calculated gaps of ZnO and β-Ga₂O₃ are only 2.50 and 4.19 eV, against a measured 3.35 (as quoted in Allen's thesis, University of Canterbury, 2008) and 4.88 (as quoted by Mock et al., Physical Review B 96, 245205, 2017), so hole barriers are probably too low. So these values are this method's, and aren't known to be a real contact's.", "properties": {}}, "notes": ["with one cell, the barrier is that of the arrangement found, and another search could give a different one", "on this polar face the barrier is rough, as the potential's slope in the semiconductor's middle is followed in a straight line to the face", "every interface is clean and at 0 K; the search lets the outer 3 to 4 Å of each crystal mix, which for a reactive metal can take up most or all of the contact, as that may be only 11 Å thick", "the search is short and can miss the lowest arrangement, and the barriers have no image lowering or band bending", "the k-mesh is shifted to leave out the zone's centre, so states at a band's very edge aren't sampled; a negative barrier means that the Fermi level lies in the band, and its size is rough", "VASP supplied the band edges' small steps from the k-mesh to the true extrema, and the spin–orbit shift", "in choosing the cells, any more or less O than a stoichiometric face has was priced at whichever end of the semiconductor's range of chemical potentials favours it least", "the search could add or remove outer atoms, so the element that meets the contact needn't be the one that usually ends this face"], "caution": "Some of these results are doubtful; see the notes after them.", "electron_barrier_eV": -0.1, "hole_barrier_eV": 2.6, "hse06_band_gap_eV": 2.5, "interface_energy_J_per_m2": 1.14, "interface_energy_with_no_reservoir_J_per_m2": 1.14, "values_are": "means over the cells", "cells_without_a_result": 0, "barrier_standard_error_eV": 0.27, "barrier_standard_error_is": "from the 0.27 eV by which such a contact's cells usually scatter", "chemical_potentials_against_the_elements_eV": {"Zn": -1.64, "O": -1.64, "Pt": -0.73, "Sn": -0.49}, "cells": [{"contact_face": "(0001)", "contact_strains_percent": [-1.9, -1.9], "area_angstrom2": 63.6, "formula": "O63Pt16Sn24Zn63", "electron_barrier_eV": -0.1, "hole_barrier_eV": 2.6, "interface_energy_J_per_m2": 1.14, "rough_electron_barrier_at_the_opposite_face_eV": 0.55, "k_mesh": [4, 4, 1], "largest_force_eV_per_angstrom": 0.112, "relaxation_settled": true, "thickest_mixed_layer_angstrom": 0.0, "contact_atoms": 40, "contact_atoms_over_3.6_angstrom_from_the_semiconductors": 26, "structure_from_the_learned_potential": {"lattice_angstrom": [[-1.619, 8.415, 0.0], [-6.478, -5.61, 0.0], [2.033, 3.432, 37.381]], "species": ["Sn", "Sn", "Sn", "Sn", "Pt", "Pt", "Pt", "Pt", "Sn", "Sn", "Sn", "Sn", "O", "O", "O", "O", "O", "O", "O", "Zn", "Zn", "Zn", "Zn", "Zn", "Zn", "Zn", "O", "O", "O", "O", "O", "O", "O", "Zn", "Zn", "Zn", "Zn", "Zn", "Zn", "Zn", "O", "O", "O", "O", "O", "O", "O", "Zn", "Zn", "Zn", "Zn", "Zn", "Zn", "Zn", "O", "O", "O", "O", "O", "O", "O", "Zn", "Zn", "Zn", "Zn", "Zn", "Zn", "Zn", "O", "O", "O", "O", "O", "O", "O", "Zn", "Zn", "Zn", "Zn", "Zn", "Zn", "Zn", "O", "O", "O", "O", "O", "O", "O", "Zn", "Zn", "Zn", "Zn", "Zn", "Zn", "Zn", "O", "O", "O", "O", "O", "O", "O", "Zn", "Zn", "Zn", "Zn", "Zn", "Zn", "Zn", "Zn", "Zn", "Zn", "O", "O", "O", "O", "Zn", "Zn", "Zn", "O", "O", "O", "Zn", "O", "O", "O", "Zn", "Zn", "Zn", "Zn", "O", "O", "O", "O", "Zn", "Zn", "Zn", "Sn", "Sn", "Sn", "Sn", "Pt", "Pt", "Pt", "Pt", "Sn", "Sn", "Sn", "Sn", "Pt", "Pt", "Pt", "Pt", "Sn", "Sn", "Sn", "Sn", "Sn", "Sn", "Sn", "Sn", "Pt", "Pt", "Pt", "Pt"], "cartesian_positions_angstrom": [[-6.069, -2.039, -15.293], [-3.698, 4.976, -15.263], [-2.854, 0.78, -15.268], [-6.904, 2.15, -15.277], [-1.261, 5.405, -13.988], [-3.62, -1.515, -13.917], [-0.408, 1.214, -13.978], [-4.511, 2.64, -13.892], [-5.37, 0.283, -12.779], [-2.017, 3.045, -12.884], [-2.762, 7.159, -12.582], [-4.539, -3.772, -12.799], [-3.164, 5.797, -10.8], [-6.274, 0.037, -10.813], [-4.861, -2.986, -10.81], [-1.681, 2.878, -10.793], [-3.253, -0.006, -10.641], [-8.233, 2.631, -10.815], [-4.89, 2.88, -10.632], [-1.534, 4.81, -10.226], [-4.768, -1.091, -10.113], [-6.576, -3.862, -10.247], [-4.691, 4.71, -10.109], [-6.491, 1.941, -10.136], [-3.35, 1.848, -10.131], [-1.737, -0.859, -9.829], [-1.601, 4.691, -8.24], [-4.868, -0.977, -8.146], [-6.491, -3.762, -8.252], [-4.823, 4.712, -8.139], [-6.496, 1.874, -8.149], [-3.234, 1.871, -8.131], [-1.627, -0.929, -7.934], [-4.861, 2.817, -7.546], [-8.069, 2.835, -7.465], [-6.472, 0.0, -7.534], [-1.607, 2.816, -7.57], [-3.302, 0.024, -7.458], [-4.876, -2.847, -7.531], [-3.194, 5.572, -7.456], [-4.867, -2.814, -5.558], [-6.478, -0.001, -5.559], [-3.255, 0.009, -5.496], [-4.86, 2.809, -5.559], [0.01, 0.01, -5.507], [-1.612, 2.812, -5.584], [-3.23, 5.597, -5.501], [-6.488, -3.729, -4.897], [-1.604, 4.665, -4.898], [-4.87, -0.948, -4.902], [-6.465, 1.864, -4.904], [-1.622, -0.933, -4.908], [-3.235, 1.891, -4.91], [-4.869, 4.669, -4.904], [-6.478, -3.74, -2.929], [-1.619, 4.675, -2.929], [-4.858, -0.935, -2.929], [-6.478, 1.87, -2.929], [-1.619, -0.935, -2.929], [-3.239, 1.87, -2.929], [-4.858, 4.675, -2.929], [-4.858, -2.805, -2.296], [-6.478, 0.0, -2.296], [-3.239, 0.0, -2.296], [-4.858, 2.805, -2.296], [0.0, 0.0, -2.296], [-1.619, 2.805, -2.296], [-3.239, 5.61, -2.296], [-4.858, -2.805, -0.316], [-6.478, 0.0, -0.316], [-3.239, 0.0, -0.316], [-4.858, 2.805, -0.316], [0.0, 0.0, -0.316], [-1.619, 2.805, -0.316], [-3.239, 5.61, -0.316], [-6.478, -3.74, 0.316], [-1.619, 4.675, 0.316], [-4.858, -0.935, 0.316], [-6.478, 1.87, 0.316], [-1.619, -0.935, 0.316], [-3.239, 1.87, 0.316], [-4.858, 4.675, 0.316], [-6.478, -3.74, 2.296], [-1.619, 4.675, 2.296], [-4.858, -0.935, 2.296], [-6.478, 1.87, 2.296], [-1.619, -0.935, 2.296], [-3.239, 1.87, 2.296], [-4.858, 4.675, 2.296], [-4.858, -2.805, 2.929], [-6.478, 0.0, 2.929], [-3.239, 0.0, 2.929], [-4.858, 2.805, 2.929], [0.0, 0.0, 2.929], [-1.619, 2.805, 2.929], [-3.239, 5.61, 2.929], [-4.864, -2.809, 4.925], [-6.478, 0.006, 4.926], [-3.234, -0.003, 4.925], [-4.86, 2.801, 4.921], [-0.0, -0.001, 4.898], [-1.616, 2.806, 4.921], [-3.242, 5.611, 4.921], [-6.484, -3.76, 5.523], [-1.624, 4.675, 5.519], [-4.859, -0.936, 5.51], [-6.492, 1.882, 5.524], [-1.602, -0.931, 5.523], [-3.237, 1.872, 5.518], [-4.858, 4.669, 5.519], [-1.585, 2.8, 8.094], [-3.256, 5.64, 8.092], [-4.879, 2.772, 8.096], [-6.491, -3.797, 7.514], [-6.52, 1.908, 7.514], [-1.566, -0.92, 7.515], [-4.86, -0.935, 7.523], [-3.199, -0.013, 8.047], [-6.489, 0.04, 8.047], [-4.891, -2.835, 8.046], [-1.633, 4.678, 7.523], [-3.228, 1.878, 7.523], [-4.856, 4.658, 7.526], [-6.479, -5.612, 8.307], [-6.502, 0.044, 10.044], [-3.194, -0.006, 10.044], [-4.892, -2.846, 10.044], [-1.654, 4.725, 10.553], [-3.182, 1.867, 10.561], [-4.894, 4.62, 10.547], [-4.863, -0.937, 10.458], [-6.482, -5.61, 10.323], [-4.871, 2.707, 10.106], [-3.321, 5.668, 10.106], [-1.534, 2.845, 10.104], [-6.509, 1.768, 11.011], [-1.696, -0.866, 11.002], [-6.386, -3.713, 11.007], [-4.863, -0.939, 13.055], [-5.584, 3.466, 13.028], [-2.321, 5.902, 13.03], [-1.846, 1.845, 13.027], [-2.355, -0.626, 13.926], [-6.395, 1.083, 13.905], [-5.855, -3.273, 13.909], [-3.247, 3.738, 14.246], [-7.262, -1.382, 15.38], [-3.288, -2.8, 15.397], [-4.05, 1.356, 15.39], [-8.102, 2.799, 15.291], [-2.445, -0.473, 16.771], [-5.678, -3.284, 16.762], [-3.259, 3.73, 16.964], [-6.493, 0.917, 16.759], [-2.43, 6.1, 17.8], [-5.722, 3.248, 17.801], [-1.61, 1.837, 17.799], [-4.874, -0.947, 17.782], [-2.437, -0.483, 19.66], [-5.689, -3.283, 19.668], [-3.25, 3.739, 19.684], [-6.501, 0.916, 19.669], [-2.444, 6.071, 20.659], [-5.689, 3.259, 20.61], [-1.64, 1.853, 20.637], [-4.869, -0.947, 20.601]]}, "structure_relaxed_in_r2scan": {"lattice_angstrom": [[-1.619, 8.415, 0.0], [-6.478, -5.61, 0.0], [2.109, 3.337, 37.615]], "species": ["Sn", "Sn", "Sn", "Sn", "Pt", "Pt", "Pt", "Pt", "Sn", "Sn", "Sn", "Sn", "O", "O", "O", "O", "O", "O", "O", "Zn", "Zn", "Zn", "Zn", "Zn", "Zn", "Zn", "O", "O", "O", "O", "O", "O", "O", "Zn", "Zn", "Zn", "Zn", "Zn", "Zn", "Zn", "O", "O", "O", "O", "O", "O", "O", "Zn", "Zn", "Zn", "Zn", "Zn", "Zn", "Zn", "O", "O", "O", "O", "O", "O", "O", "Zn", "Zn", "Zn", "Zn", "Zn", "Zn", "Zn", "O", "O", "O", "O", "O", "O", "O", "Zn", "Zn", "Zn", "Zn", "Zn", "Zn", "Zn", "O", "O", "O", "O", "O", "O", "O", "Zn", "Zn", "Zn", "Zn", "Zn", "Zn", "Zn", "O", "O", "O", "O", "O", "O", "O", "Zn", "Zn", "Zn", "Zn", "Zn", "Zn", "Zn", "Zn", "Zn", "Zn", "O", "O", "O", "O", "Zn", "Zn", "Zn", "O", "O", "O", "Zn", "O", "O", "O", "Zn", "Zn", "Zn", "Zn", "O", "O", "O", "O", "Zn", "Zn", "Zn", "Sn", "Sn", "Sn", "Sn", "Pt", "Pt", "Pt", "Pt", "Sn", "Sn", "Sn", "Sn", "Pt", "Pt", "Pt", "Pt", "Sn", "Sn", "Sn", "Sn", "Sn", "Sn", "Sn", "Sn", "Pt", "Pt", "Pt", "Pt"], "cartesian_positions_angstrom": [[-6.193, -1.966, -15.311], [-3.796, 5.059, -15.274], [-2.956, 0.852, -15.267], [-7.014, 2.23, -15.266], [-1.371, 5.471, -13.964], [-3.746, -1.465, -13.917], [-0.527, 1.262, -13.94], [-4.614, 2.694, -13.875], [-5.485, 0.32, -12.799], [-2.115, 3.098, -12.857], [-2.876, 7.235, -12.547], [-4.635, -3.72, -12.818], [-3.178, 5.808, -10.776], [-6.252, 0.031, -10.805], [-4.866, -3.008, -10.802], [-1.695, 2.903, -10.793], [-3.18, -0.038, -10.603], [-8.239, 2.623, -10.786], [-4.868, 2.855, -10.469], [-1.532, 4.83, -10.232], [-4.73, -1.097, -10.138], [-6.598, -3.86, -10.261], [-4.69, 4.707, -10.108], [-6.497, 1.938, -10.125], [-3.323, 1.81, -10.105], [-1.688, -0.889, -9.751], [-1.594, 4.691, -8.24], [-4.861, -0.981, -8.159], [-6.49, -3.766, -8.258], [-4.819, 4.724, -8.122], [-6.507, 1.863, -8.127], [-3.215, 1.854, -8.096], [-1.615, -0.938, -7.864], [-4.856, 2.816, -7.589], [-8.057, 2.846, -7.446], [-6.461, -0.008, -7.538], [-1.598, 2.818, -7.572], [-3.303, 0.01, -7.448], [-4.876, -2.848, -7.542], [-3.184, 5.555, -7.439], [-4.865, -2.816, -5.558], [-6.472, -0.007, -5.554], [-3.255, 0.004, -5.479], [-4.856, 2.806, -5.572], [0.018, 0.01, -5.485], [-1.605, 2.811, -5.577], [-3.225, 5.587, -5.479], [-6.482, -3.728, -4.898], [-1.595, 4.662, -4.898], [-4.867, -0.954, -4.905], [-6.452, 1.862, -4.913], [-1.617, -0.936, -4.914], [-3.235, 1.893, -4.923], [-4.868, 4.66, -4.913], [-6.478, -3.74, -2.929], [-1.619, 4.675, -2.929], [-4.858, -0.935, -2.929], [-6.478, 1.87, -2.929], [-1.619, -0.935, -2.929], [-3.239, 1.87, -2.929], [-4.858, 4.675, -2.929], [-4.858, -2.805, -2.296], [-6.478, 0.0, -2.296], [-3.239, 0.0, -2.296], [-4.858, 2.805, -2.296], [0.0, 0.0, -2.296], [-1.619, 2.805, -2.296], [-3.239, 5.61, -2.296], [-4.858, -2.805, -0.316], [-6.478, 0.0, -0.316], [-3.239, 0.0, -0.316], [-4.858, 2.805, -0.316], [0.0, 0.0, -0.316], [-1.619, 2.805, -0.316], [-3.239, 5.61, -0.316], [-6.478, -3.74, 0.316], [-1.619, 4.675, 0.316], [-4.858, -0.935, 0.316], [-6.478, 1.87, 0.316], [-1.619, -0.935, 0.316], [-3.239, 1.87, 0.316], [-4.858, 4.675, 0.316], [-6.478, -3.74, 2.296], [-1.619, 4.675, 2.296], [-4.858, -0.935, 2.296], [-6.478, 1.87, 2.296], [-1.619, -0.935, 2.296], [-3.239, 1.87, 2.296], [-4.858, 4.675, 2.296], [-4.858, -2.805, 2.929], [-6.478, 0.0, 2.929], [-3.239, 0.0, 2.929], [-4.858, 2.805, 2.929], [0.0, 0.0, 2.929], [-1.619, 2.805, 2.929], [-3.239, 5.61, 2.929], [-4.862, -2.802, 4.913], [-6.469, 0.007, 4.915], [-3.232, -0.006, 4.916], [-4.853, 2.799, 4.911], [0.004, 0.003, 4.901], [-1.609, 2.809, 4.908], [-3.239, 5.614, 4.911], [-6.477, -3.749, 5.542], [-1.615, 4.68, 5.523], [-4.855, -0.934, 5.543], [-6.484, 1.88, 5.541], [-1.603, -0.93, 5.541], [-3.226, 1.869, 5.523], [-4.86, 4.673, 5.518], [-1.586, 2.831, 8.138], [-3.261, 5.614, 8.101], [-4.837, 2.778, 8.1], [-6.481, -3.763, 7.521], [-6.495, 1.899, 7.522], [-1.579, -0.925, 7.522], [-4.853, -0.933, 7.539], [-3.204, -0.0, 8.117], [-6.483, 0.031, 8.119], [-4.872, -2.825, 8.127], [-1.619, 4.696, 7.505], [-3.197, 1.871, 7.506], [-4.872, 4.659, 7.5], [-6.472, -5.598, 8.256], [-6.486, 0.062, 10.106], [-3.181, -0.012, 10.104], [-4.883, -2.848, 10.118], [-1.662, 4.786, 10.72], [-3.107, 1.868, 10.715], [-4.908, 4.566, 10.676], [-4.852, -0.936, 10.63], [-6.476, -5.592, 10.269], [-4.768, 2.695, 10.077], [-3.363, 5.595, 10.074], [-1.529, 2.927, 10.115], [-6.434, 1.874, 10.869], [-1.636, -0.97, 10.859], [-6.46, -3.694, 10.97], [-4.888, -0.921, 13.226], [-5.712, 3.368, 13.146], [-2.355, 6.021, 13.145], [-1.839, 1.813, 13.159], [-2.412, -0.562, 14.313], [-6.447, 1.026, 14.323], [-5.856, -3.28, 14.198], [-3.309, 3.776, 14.338], [-7.331, -1.388, 15.613], [-3.342, -2.825, 15.616], [-4.054, 1.368, 15.656], [-8.141, 2.79, 15.658], [-2.493, -0.52, 17.114], [-5.714, -3.312, 17.051], [-3.288, 3.671, 17.093], [-6.545, 0.873, 17.104], [-2.499, 6.015, 18.063], [-5.727, 3.222, 18.046], [-1.654, 1.821, 18.058], [-4.92, -0.989, 18.069], [-2.467, -0.483, 19.928], [-5.701, -3.279, 19.926], [-3.274, 3.734, 19.939], [-6.537, 0.92, 19.923], [-2.476, 6.069, 20.931], [-5.709, 3.256, 20.872], [-1.654, 1.863, 20.892], [-4.904, -0.939, 20.888]]}}], "notes_on_the_results": {"notes": ["at electron barriers under 0.37 eV the Fermi level is inside r²SCAN's own conduction band, whose electrons may hold the barrier up"]}, "run_times": ["structure search with the learned potential PET-MAD (166 atoms): 937 s on 16 vCPUs (AMD EPYC).", "r²SCAN relaxation in our DFT code (166 atoms): 326 s on 16 vCPUs (AMD EPYC).", "r²SCAN single point in our DFT code (166 atoms): 1,047 s on 16 vCPUs (AMD EPYC)."]}